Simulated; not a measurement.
{"formula": "Pb5Zr2Ti3O15", "space_group": "Pmm2", "property": "elastic stiffness", "method": {"name": "r²SCAN, from the stresses under small strains with the atoms relaxed, at 0 K", "program": "dft", "known_error": "In our tests of r²SCAN on semiconductors and insulators without moments, the bulk modulus was typically 6% from the measured one (167 crystals), and the shear modulus 4%, mostly too high (57)."}, "notes": ["The values leave out spin–orbit coupling.", "The remaining notes are on the crystal's structure and ground state.", "The gap in r²SCAN is typically 20 to 30% too narrow, by our tests."], "caution": "Some of these results are doubtful; see the notes after them.", "values": {"bulk_modulus_GPa": null, "shear_modulus_GPa": null, "young_modulus_GPa": null, "poisson_ratio": null, "elastically_stable": null, "elastic_constants_GPa": null, "density_g_per_cm3": 7.76}, "structure": {"cell": {"a": 3.986, "b": 19.749, "c": 4.356}, "sites": [["Pb", "1a", 0, 0, 0], ["Pb", "2g", 0, 0.2096, -0.0001], ["Pb", "2g", 0, 0.4034, -0.0016], ["Zr", "2h", 0.5, 0.1049, 0.4406], ["Ti", "1d", 0.5, 0.5, 0.447], ["Ti", "2h", 0.5, 0.3066, 0.4475], ["O", "1b", 0, 0.5, 0.3573], ["O", "1c", 0.5, 0, 0.3588], ["O", "1d", 0.5, 0.5, 0.8467], ["O", "2g", 0, 0.1051, 0.3404], ["O", "2g", 0, 0.3064, 0.3561], ["O", "2h", 0.5, 0.1039, 0.89], ["O", "2h", 0.5, 0.2108, 0.3495], ["O", "2h", 0.5, 0.3062, 0.8479], ["O", "2h", 0.5, 0.4034, 0.3455]], "relaxed_in": "r²SCAN", "starting_structure": "a calculated one from the Materials Project"}, "ground_state": {"method": "r²SCAN", "program": "dft", "energy_above_hull_meV_per_atom": 27, "magnetic_order": "none"}, "notes_on_the_results": {"notes": ["A strain of about 1% moves atoms by up to 0.36 Å, too far for the stresses to be taken as linear in it, so there are no reliable elastic constants. The crystal is very soft along that motion, or unstable. Atoms of the site Pb1, counting that element's sites in the structure's order, move furthest, one of them roughly along [201], under the strain ε₂ = +1%, ε₅ = −1.5% (x along a and y in the plane of a and b).", "A linear fit to the stresses all the same gives, in GPa, C₁₁ = 221, C₁₂ = 81.5, C₁₃ = 80.3, C₂₂ = 217, C₂₃ = 83.0, C₃₃ = 78.2, C₄₄ = 39.2, C₅₅ = 21.8, C₆₆ = 88.5 (atoms relaxed under strains of about 1%, x along a and y in the plane of a and b). Hill's mean of those gives a bulk modulus of 94.8 GPa and a shear modulus of 39.3 GPa. These numbers may be far off, and don't count as results."]}, "run_times": {"this_property": ["r²SCAN relaxation in a fixed cell for the elastic constants, 6 runs (25 atoms, 50 k-points): from 42 s (10 steps) to 1.9 min (12 steps) on 16 vCPUs, summing to 7.2 min."]}}